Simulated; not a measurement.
{"formula": "CaAu3Sb", "space_group": "P2_1/c", "property": "orbital make-up of the electronic states", "method": {"name": "r²SCAN, with Löwdin's projections of the states", "program": "our DFT code", "known_error": "In our tests on 61 crystals, our DFT code and VASP agreed within 0.05 eV on a centre and 1 point on a share nine times in ten, but another choice of orbitals often changes a share by 10 to 60% of itself, and typically moves a centre by 0.1 eV, or by 0.3 for an early metal's d and 0.7 for a metal's p."}, "notes": ["Our DFT code projects the states on free atoms' orbitals, made orthogonal by Löwdin's method, and our own script averages over energy, so counts and shares are approximate.", "A shell's centre is the mean energy of the middle 80% of its filled states, over all its element's atoms, and its marks are the means around their 10% and 90% points. Its count includes its share of the bonds, so a formally empty shell has one too.", "Energies are from the Fermi level, and states are counted down to −12 eV, or −17 for Sb 5s and Sb 5p. A shell may have gaps between its marks, so its centre is a mean and needn't be a level. Weight in a distant band can pull a mark far out, and the centre too.", "Densities of states are of both spins, and are converged to about 5%, except beside narrow peaks and in dips. Those at the Fermi level are averaged over about 0.1 eV, so beside a steep edge they take in its tail.", "The rest of the states lies in shells that aren't named, such as most elements' outer s, or in no orbital, as between the atoms. Most metals' empty p shells aren't projected on, so their neighbours' counts and shares take in part of that weight.", "The empty d shell of Ca is projected on for the shares, and not for the counts.", "The d shell of Ca is wide enough to take in part of the neighbours' states, so its weight at the Fermi level can be too high.", "These states are calculated without spin–orbit coupling, which would split Au 5d and Sb 5p."], "structure": {"cell": {"a": 7.478, "b": 7.594, "c": 8.496, "beta": 114.16}, "sites": [["Ca", "4e", 0.1937, 0.0445, 0.2246], ["Au", "4e", 0.0149, 0.6765, 0.0533], ["Au", "4e", 0.2168, 0.072, 0.8626], ["Au", "4e", 0.3937, 0.1366, 0.6257], ["Sb", "4e", 0.3697, 0.7414, 0.54]], "relaxed_in": "r²SCAN", "starting_structure": "a calculated one from the Alexandria database"}, "values": {"filled_shells": {"Au 5d": {"electrons_per_atom": 9.8, "centre_eV": -4.46, "lower_mark_eV": -5.8, "upper_mark_eV": -3.0}, "Sb 5s": {"electrons_per_atom": 1.8, "centre_eV": -9.49, "lower_mark_eV": -10.8, "upper_mark_eV": -2.9}, "Sb 5p": {"electrons_per_atom": 3.9, "centre_eV": -3.23, "lower_mark_eV": -6.2, "upper_mark_eV": -0.5}}, "states_at_the_fermi_level_per_eV_per_atom": 0.33, "mean_states_per_eV_per_atom_in_ranges_from_the_fermi_level": {"−1.5 to 0 eV": 0.39, "−0.3 to 0 eV": 0.31, "0 to 0.3 eV": 0.36, "0 to 1.5 eV": 0.3}, "shares_at_the_fermi_level_percent": {"Sb 5p": 41, "Au 5d": 14, "Ca 3d": 13, "Sb 5s": 2, "the rest": 30}, "states_at_the_fermi_level_per_eV_per_atom_of_its_element": {"Ca 3d": 0.22, "Au 5d": 0.079, "Sb 5s": 0.028, "Sb 5p": 0.69}}, "ground_state": {"method": "r²SCAN", "program": "our DFT code", "energy_above_hull_meV_per_atom": 78, "magnetic_order": "none"}, "notes_on_the_results": {"notes": ["Within 1.5 eV of the Fermi level the density of states, per eV and atom and averaged over about 0.1 eV, is highest (0.47) at −1.30 eV. Within 1.5 eV of the Fermi level it is lowest (0.23) at +0.50 eV."]}, "run_times": {"this_property": ["Our DFT code, r²SCAN single point with density of states, 2 runs (20 atoms, 5×5×5 k-mesh, 810-point k-mesh for the density of states): 1.8 to 2.6 min each on 16 vCPUs (Intel Xeon).", "Of these, the runs added for the analysis of the shells (methods run: r²SCAN) used 29 vCPU-minutes.", "Of these, the runs added for the analysis of the Fermi level (methods run: r²SCAN) used 42 vCPU-minutes.", "A calculation may also rest on runs that weren't added for it."]}}